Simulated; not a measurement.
{"formula": "K3Pr2HoO6", "space_group": "C2/m", "property": "effective masses", "method": {"name": "r²SCAN without spin–orbit coupling or phonons, as the bare bands' conductivity masses, averaged over each edge's carriers at 300 K", "program": "Our DFT code and BoltzTraP2 26.3.1"}, "notes": ["A carrier's mass is the harmonic mean over directions.", "The distance to the next band is the least at one k-point, among the states within 0.1 eV of the edge.", "Real 4f levels, which are left out, can lie within the gap, and then take the place of a band edge.", "Coordinates of k are in the reciprocal axes of the conventional cell.", "The remaining notes are on the crystal's structure and ground state.", "Pr and Ho are calculated as trivalent, with their 4f electrons held in the core, so those moments and levels are left out. Their PAW files are pslibrary's, regenerated with an added f projector that was set by agreement with VASP.", "Pr's filled 4f level can really lie above the anions' bands, and narrow the gap greatly.", "The gap in r²SCAN is usually too narrow, unless a real 4f level lies inside it."], "caution": "Some of these results are doubtful; see the notes after them.", "structure": {"cell": {"a": 6.211, "b": 10.76, "c": 6.567, "beta": 108.35}, "sites": [["K", "2a", 0, 0, 0], ["K", "4g", 0, 0.3365, 0], ["Pr", "4h", 0, 0.1668, 0.5], ["Ho", "2d", 0, 0.5, 0.5], ["O", "4i", 0.2453, 0, 0.6907], ["O", "8j", 0.2228, 0.3409, 0.6915]], "relaxed_in": "r²SCAN", "starting_structure": "a calculated one from the Alexandria database"}, "values": {"electron_mass_mₑ": 0.73, "electron_masses_by_direction_mₑ": {"at 5° from [101]": 0.68, "along b": 0.73, "at 8° from [10−1]": 0.79}, "electron_density_of_states_mass_mₑ": 1.3, "effective_density_of_conduction_states_at_300_K_per_cm3": 3.9e+19, "conduction_bottom_at": "zone-boundary point k = (0, 1, 0)", "distance_to_the_next_conduction_band_eV": 0.62, "hole_mass_mₑ": 4.5, "hole_masses_by_direction_mₑ": {"at 7° from a": 3.0, "along b": 3.8, "at 7° from the normal to the ab plane": 14}, "hole_density_of_states_mass_mₑ": 9.3, "effective_density_of_valence_states_at_300_K_per_cm3": 7.1e+20, "valence_top_at": "Γ", "distance_to_the_next_valence_band_eV": 0.0}, "ground_state": {"method": "r²SCAN", "program": "our DFT code", "energy_above_hull_meV_per_atom": 10, "magnetic_order_without_4f_moments": "none"}, "notes_on_the_results": {"notes": ["Two bands meet at the valence top, to within 5 meV."], "on_the_method": {"known_error": "We have no test on bands as narrow as its holes', whose masses depend strongly on the functional, and whose real carriers often hop as small polarons."}}, "run_times": {"this_property": ["Our DFT code, r²SCAN single point with band energies, 5 runs (12 atoms, 45 k-points): from 8 s (bands at 88 k-points) to 16 s (bands at 320 k-points) on 16 vCPUs (Intel Xeon), summing to 61 s.", "BoltzTraP2, band interpolation and Boltzmann transport (12 atoms, 8 bands, 586 irreducible k-points): 7 s on 4 vCPUs (AMD EPYC).", "Together these used 17 vCPU-minutes."]}}